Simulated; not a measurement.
{"formula": "C6H12N5NaO5", "space_group": "P-1", "property": "electric field gradients and quadrupole couplings", "method": {"name": "r²SCAN+rVV10", "program": "dft", "known_error": "In our tests on 74 crystals, 83 quadrupole couplings of various elements lay typically 10% from the measured ones, and within 25% four times in five, though small ones can be far off."}, "notes": ["The gradients are for atoms at rest. Vzz is the tensor's principal value of largest size. A coupling is the size of eQVzz/h, for the isotope's tabulated quadrupole moment Q (Stone, IAEA, INDC(NDS)-0833, 2021). A site's number counts its element's sites in the structure's order.", "Our tests had no ²H, and no ¹⁴N in a molecule. Where water or a CH₃, NH₃ or NH₄ group turns, a measured coupling is an average, and can be far smaller.", "The remaining notes are on the crystal's structure and ground state.", "In a crystal of molecules, the gap in r²SCAN+rVV10 was typically 35 to 45% narrower than by G₀W₀ in our tests."], "caution": "Some of these results are doubtful; see the notes after them.", "values": {"sites": {"Na": {"Vzz_1e21_V_per_m2": -0.43, "asymmetry": 0.34, "Vzz_axis": "at 46° to its shortest bond (to O)", "isotope": "23Na", "quadrupole_coupling_size_MHz": 1.09, "highest_NQR_line_MHz": 0.557}, "C1": {"Vzz_1e21_V_per_m2": -3.05, "asymmetry": 0.22}, "C2": {"Vzz_1e21_V_per_m2": 2.9, "asymmetry": 0.12}, "C3": {"Vzz_1e21_V_per_m2": -1.29, "asymmetry": 0.74}, "C4": {"Vzz_1e21_V_per_m2": -2.94, "asymmetry": 0.2}, "C5": {"Vzz_1e21_V_per_m2": 2.81, "asymmetry": 0.09}, "C6": {"Vzz_1e21_V_per_m2": 2.76, "asymmetry": 0.35}, "O1": {"Vzz_1e21_V_per_m2": 26.3, "asymmetry": 0.31, "isotope": "17O", "quadrupole_coupling_size_MHz": 16.3, "highest_NQR_line_MHz": 4.8}, "O2": {"Vzz_1e21_V_per_m2": -13.0, "asymmetry": 0.84, "isotope": "17O", "quadrupole_coupling_size_MHz": 8.02, "highest_NQR_line_MHz": 2.18}, "O3": {"Vzz_1e21_V_per_m2": -11.7, "asymmetry": 0.88, "isotope": "17O", "quadrupole_coupling_size_MHz": 7.26, "highest_NQR_line_MHz": 1.96}, "O4": {"Vzz_1e21_V_per_m2": -13.1, "asymmetry": 0.82, "isotope": "17O", "quadrupole_coupling_size_MHz": 8.1, "highest_NQR_line_MHz": 2.21}, "O5": {"Vzz_1e21_V_per_m2": -12.3, "asymmetry": 0.89, "isotope": "17O", "quadrupole_coupling_size_MHz": 7.59, "highest_NQR_line_MHz": 2.04}, "N1": {"Vzz_1e21_V_per_m2": -8.09, "asymmetry": 0.6, "isotope": "14N", "quadrupole_coupling_size_MHz": 4.0, "highest_NQR_line_MHz": 3.6}, "N2": {"Vzz_1e21_V_per_m2": -8.77, "asymmetry": 0.32, "isotope": "14N", "quadrupole_coupling_size_MHz": 4.33, "highest_NQR_line_MHz": 3.6}, "N3": {"Vzz_1e21_V_per_m2": 4.29, "asymmetry": 0.23, "isotope": "14N", "quadrupole_coupling_size_MHz": 2.12, "highest_NQR_line_MHz": 1.71}, "N4": {"Vzz_1e21_V_per_m2": -8.31, "asymmetry": 0.57, "isotope": "14N", "quadrupole_coupling_size_MHz": 4.11, "highest_NQR_line_MHz": 3.67}, "N5": {"Vzz_1e21_V_per_m2": -7.71, "asymmetry": 0.48, "isotope": "14N", "quadrupole_coupling_size_MHz": 3.81, "highest_NQR_line_MHz": 3.31}, "H1": {"Vzz_1e21_V_per_m2": 2.88, "asymmetry": 0.07, "isotope": "2H", "quadrupole_coupling_size_MHz": 0.199, "highest_NQR_line_MHz": 0.153}, "H2": {"Vzz_1e21_V_per_m2": 3.62, "asymmetry": 0.11, "isotope": "2H", "quadrupole_coupling_size_MHz": 0.25, "highest_NQR_line_MHz": 0.195}, "H3": {"Vzz_1e21_V_per_m2": 3.11, "asymmetry": 0.14, "isotope": "2H", "quadrupole_coupling_size_MHz": 0.215, "highest_NQR_line_MHz": 0.169}, "H4": {"Vzz_1e21_V_per_m2": 3.17, "asymmetry": 0.12, "isotope": "2H", "quadrupole_coupling_size_MHz": 0.219, "highest_NQR_line_MHz": 0.171}, "H5": {"Vzz_1e21_V_per_m2": 2.89, "asymmetry": 0.05, "isotope": "2H", "quadrupole_coupling_size_MHz": 0.2, "highest_NQR_line_MHz": 0.152}, "H6": {"Vzz_1e21_V_per_m2": 3.36, "asymmetry": 0.14, "isotope": "2H", "quadrupole_coupling_size_MHz": 0.232, "highest_NQR_line_MHz": 0.182}, "H7": {"Vzz_1e21_V_per_m2": 3.01, "asymmetry": 0.14, "isotope": "2H", "quadrupole_coupling_size_MHz": 0.208, "highest_NQR_line_MHz": 0.163}, "H8": {"Vzz_1e21_V_per_m2": 3.28, "asymmetry": 0.11, "isotope": "2H", "quadrupole_coupling_size_MHz": 0.227, "highest_NQR_line_MHz": 0.176}, "H9": {"Vzz_1e21_V_per_m2": 3.53, "asymmetry": 0.08, "isotope": "2H", "quadrupole_coupling_size_MHz": 0.244, "highest_NQR_line_MHz": 0.188}, "H10": {"Vzz_1e21_V_per_m2": 2.92, "asymmetry": 0.05, "isotope": "2H", "quadrupole_coupling_size_MHz": 0.202, "highest_NQR_line_MHz": 0.154}, "H11": {"Vzz_1e21_V_per_m2": 3.42, "asymmetry": 0.12, "isotope": "2H", "quadrupole_coupling_size_MHz": 0.237, "highest_NQR_line_MHz": 0.185}, "H12": {"Vzz_1e21_V_per_m2": 2.84, "asymmetry": 0.08, "isotope": "2H", "quadrupole_coupling_size_MHz": 0.196, "highest_NQR_line_MHz": 0.151}}}, "structure": {"cell": {"a": 6.812, "b": 7.227, "c": 12.032, "alpha": 79.56, "beta": 83.66, "gamma": 65.34}, "sites": [["Na", "2i", 0.0545, 0.1639, 0.0587], ["C", "2i", 0.136, 0.7056, 0.6292], ["C", "2i", 0.2499, 0.7546, 0.5356], ["C", "2i", 0.4115, 0.2237, 0.5535], ["C", "2i", 0.4362, 0.5982, 0.7411], ["C", "2i", 0.4446, 0.3551, 0.3505], ["C", "2i", 0.464, 0.7259, 0.5436], ["O", "2i", 0.119, 0.58, 0.819], ["O", "2i", 0.1251, 0.6317, 0.1124], ["O", "2i", 0.1655, 0.9117, 0.2191], ["O", "2i", 0.2509, 0.9202, 0.9343], ["O", "2i", 0.3264, 0.3062, 0.0035], ["N", "2i", 0.1581, 0.1746, 0.6534], ["N", "2i", 0.2132, 0.2311, 0.5477], ["N", "2i", 0.2291, 0.628, 0.7305], ["N", "2i", 0.3155, 0.1346, 0.7209], ["N", "2i", 0.478, 0.1636, 0.6603], ["H", "2i", -0.0292, 0.7249, 0.6266], ["H", "2i", 0.0304, 0.5803, 0.1628], ["H", "2i", 0.0567, 0.8898, 0.2749], ["H", "2i", 0.1549, 0.7263, 0.1506], ["H", "2i", 0.1681, 0.8155, 0.4566], ["H", "2i", 0.2813, -0.0008, 0.8643], ["H", "2i", 0.2934, 0.882, 0.2624], ["H", "2i", 0.2757, 0.4213, 0.0472], ["H", "2i", 0.2792, 0.3776, 0.9276], ["H", "2i", 0.2783, 0.385, 0.3392], ["H", "2i", 0.3941, 0.8362, 0.965], ["H", "2i", 0.4977, 0.5352, 0.8248]], "relaxed_in": "r²SCAN+rVV10", "starting_structure": "a measured one from the Crystallography Open Database"}, "ground_state": {"method": "r²SCAN+rVV10", "program": "dft", "energy_above_hull_meV_per_atom": 233, "magnetic_order": "none"}, "notes_on_the_results": {"notes": ["Where the asymmetry is near 1, Vzz's sign and axis say little.", "The remaining notes are on the crystal's structure and ground state.", "Its volume ends 7% smaller than in the measured structure from which it began. The calculation leaves out thermal and zero-point expansion."]}, "run_times": {"this_property": ["r²SCAN+rVV10 single point with electric field gradients (58 atoms, 80 k-points): 38 s on 16 vCPUs (Intel Xeon)."]}}